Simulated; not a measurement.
{"formula": "KNdS2", "space_group": "R-3m", "property": "point defect", "of": {"defect": "Mg on Nd's site"}, "method": {"name": "HSE06 supercell at one k-point, with the atoms held where r²SCAN+rVV10 left them after a search in PBEsol, and corrected for its size", "program": "VASP 6.6.1, with our DFT code for the band gap and the permittivities, and pydefect 0.10.1 for the correction", "known_error": "Only two deep acceptors' levels were checked, which were 0.06 and 0.13 eV deeper than measured; it binds localised holes less deeply than our study in r²SCAN, by up to 2 eV in the widest gaps."}, "notes": ["Charges from +3 to −1 were calculated, in a supercell of 48 atoms whose images lie 11.3 Å apart. There, at one mean-value k-point, away from Γ, VASP relaxed 17 defect structures with PBEsol, and then, with r²SCAN+rVV10, the best at each charge that the defect held. A relaxation stops, often at its first step in the second functional, once it is predicted to gain under 4 meV more in the first or 8 meV in the second, and that gain is counted. One that runs out of steps may have up to 50 meV left. The size correction (after Kumagai and Oba) uses a static permittivity of 7.2 to 14.5 by axis.", "This Mg has no valence electron left to give once the defect's charge is −1, so at +1 the further holes are on the host's atoms. Only the nearest neighbours are listed, so longer bonds may be left out.", "The remaining notes are on the crystal's structure and ground state.", "Nd is calculated as trivalent, with its 4f electrons held in the core, so their moment and levels are left out. Its PAW file is pslibrary's, regenerated with an added f projector that was set by agreement with VASP.", "The gap in r²SCAN+rVV10 is usually too narrow, but the 4f levels that are left out, above all Pr's and Tb's, can really lie inside a wide gap, and make the real one narrower still."], "caution": "Some of these results are doubtful; see the notes after them.", "structure": {"cell": {"a": 4.17, "c": 21.857}, "sites": [["K", "3a", 0, 0, 0], ["Nd", "3b", 0, 0, 0.5], ["S", "6c", 0, 0, 0.237]], "relaxed_in": "r²SCAN+rVV10", "starting_structure": "a measured one from the Crystallography Open Database"}, "values": {"host_band_gap_eV": 3.13, "stable_charges": [1, -1], "further_charges_may_be_stable": true, "transition_levels": [{"charges": "+1/-1", "above_valence_band_eV": 0.89, "below_conduction_band_eV": 2.23}]}, "ground_state": {"method": "r²SCAN+rVV10", "program": "our DFT code", "energy_above_hull_meV_per_atom": 0, "magnetic_order_without_4f_moments": "none"}, "notes_on_the_results": {"notes": ["VASP then ran HSE06 on four of the defect's structures and on the perfect cell, with the atoms held. Those are the states that were stable in r²SCAN or might become so, and the hybrid hasn't tested any other charge. The valence-band top is the perfect cell's highest level, moved by r²SCAN's step from its k-point to the true top, and the gap of 3.1 eV is HSE06's by our DFT code. The 4f electrons of Nd are held in the core, so any band edge, level or trapping that they would bring is left out.", "A charge of +2 isn't counted, since in r²SCAN the last carrier at +2 lies on the host, and is repelled by the defect.", "As the Fermi level rises through the gap, the defect's charge seems to go from +2 to +1, then −1. (+2/+1) isn't settled, and came out 0.24 eV above the valence-band top and 2.88 eV below the conduction-band bottom. (+1/−1) lies 0.89 eV above the valence-band top and 2.23 eV below the conduction-band bottom. It takes more than one electron at once (negative U), and there the charge 0 lies 0.45 eV higher.", "Counting from the valence-band top, the study from r²SCAN+rVV10's energies, in the same gap, has (+2/+1) at 0.24 eV; (+1/0) at 0.68 eV; (0/−1) at 0.74 eV. That study's energy at a charge of 0 isn't plain r²SCAN's, whose self-interaction tends to spread a carrier. The trapped hole's energy is taken from its orbital, as calculated in the same structure without that carrier. Not all of that study's levels are settled.", "At a charge of −1, it has 6 S at 2.75 to 2.79 Å, where Nd had 6 S at 2.86 Å. At a charge of +1, it has 6 S at 2.50 to 2.87 Å, where Nd had 6 S at 2.86 Å, and lies 0.5 Å off the site, and 2 S atoms have moved 0.9 Å towards the defect's site, and two S have formed a bond of 2.15 Å. At a charge of +2, with one unpaired electron and 83% of the atoms' spin on two S, it has 4 S at 2.43 Å, where Nd had 6 S at 2.86 Å (of which 2 S are now 3.47 to 3.54 Å away), and lies 0.9 Å off the site, and one S atom has moved 2.1 Å towards the defect's site, and two S have formed a bond of 2.07 Å.", "With self-interaction taken out, the study in r²SCAN traps a hole 0.74 eV from the valence-band top, at a charge of 0. Methods can differ by half an eV or more on such a carrier, even on one structure.", "That near the valence-band top, and at so high a charge, (+2/+1) may not lie in the gap at all, given the error of the correction for the cell's size.", "HSE06 often makes so wide a gap too narrow, by a few tenths of an eV or, in the widest, by over 2 eV, so levels may lie further from one edge or both than is given, and one just inside the true gap may be missed.", "The remaining notes are on the crystal's structure and ground state.", "Learned potentials relaxed some other structures of this formula and put them higher, and DFT didn't calculate them, so one may still be lower."]}, "run_times": {"this_property": ["Our DFT code, r²SCAN single point, 2 runs (4 atoms): 9 s (108 k-points) and 13 s (392 k-points) on 4 vCPUs (Intel Xeon).", "Our DFT code, r²SCAN single point with band energies, 3 runs (4 atoms): from 6 s (108 k-points, bands at 8 k-points) to 12 s (196 k-points, bands at 4 k-points) on 4 vCPUs (Intel Xeon), summing to 28 s.", "Our DFT code, HSE06 single point (4 atoms, 108 k-points): 22 s on 16 vCPUs (Intel Xeon).", "Our DFT code, r²SCAN DFPT Γ-point phonons, permittivity and Born charges with their ground state (4 atoms, 108 k-points, 144-point k-mesh for the field's response in a reduced basis, 400-point k-mesh for the sum of the electric susceptibility): 4.4 min on 4 vCPUs (Intel Xeon).", "pydefect, finite-size charge corrections, 25 runs: 2 to 4 s each on 4 vCPUs, summing to 64 s.", "Its runs, timed or not, include those on the perfect crystal, and the semilocal search for the defect's structures."]}}